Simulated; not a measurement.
{"material": "amorphous SiO₂/largely crystalline HfO₂ with an oxide layer of 50% B and 50% Sc", "family": "dipole layers between amorphous silica and largely crystalline hafnia", "design": {"dopant": "B", "codopant": "Sc", "share": 50}, "added_cations_1e14_per_cm2": {"B": 3.63, "Sc": 3.63}, "method": "Learned potentials made this structure. NEP89 quenched the two films, and PET-MAD relaxed them, and then, with every mass set to 25 u, melted the middle of the stack at 5000 K, held it at 3200 K for 4.5 ps, cooled it to 1400 K in 9 ps and then to 100 K, and relaxed it. r²SCAN at 500 eV (PAW, Γ point, dipole correction) then relaxed it for up to 12 steps, towards 0.12 eV/Å. Atoms tagged 0 stayed where the potentials put them, and those tagged 2 moved as one body. The undoped stacks' and crystalline oxides' values were calculated beforehand in the DFT code, with the same PAW files. A threshold shift is the vacuum step of a blank, which is the same stack with a layer of HfO₂, less this stack's.", "check_against_measurements": "This method missed its check: for six elements, differences between mean shifts were 0.32 V off, where 0.25 was allowed and predicting no change gives 0.44. That supports a large change's direction, and not its size. The other quantities are unchecked. No measured shift was compared for B. Measured with Sc alone, in other stacks: −0.05 V for a whole film of its oxide, with fixed charge taken out (Adachi et al., ECS Transactions 11(4), 157, 2007).", "limits": "There is no silicon channel, gate metal or fixed charge, and the layer was put at the interface by hand. The potentials have no explicit long-range electrostatics. PET-MAD's energies favour large dipoles more than r²SCAN's do, so it probably exaggerates differences between layers. The slab's free faces can set its gap. The melt's height is fixed by an assumed volume for each oxide, which the added thickness mostly repeats.", "note": "This is one small glass. Its step scatters from glass to glass by 0.6 to 1.2 V, depending on the layer, so only the mean of many is a prediction. A state's shares are as the DFT code divides it among the atoms, and another division would give other shares.", "zero_of_the_shifts": "The blank only adds HfO₂ to HfO₂, which should shift nothing, yet its vacuum step lies 0.26 ± 0.05 V from that of the stack with no layer, for an unknown cause. So the zero of these shifts is unsure by about that much, and those from the blank were mostly more negative than the measured ones. This layer's mean shift is negative from the blank and positive from the stack with no layer, so the calculation doesn't show which way it moves a threshold.", "threshold_shift_of_all_cells_V": {"mean": -0.208, "standard_error": 0.075, "cells": 126, "mean_from_the_stack_with_no_layer": 0.061}, "r2SCAN": {"vacuum_step_hafnia_less_silica_eV": -0.471, "slab_gap_eV": 3.981, "highest_filled_state_shares": {"O": 0.96, "Si": 0.0, "Hf": 0.04, "B": 0.0, "Sc": 0.0}, "lowest_empty_state_shares": {"O": 0.39, "Si": 0.01, "Hf": 0.38, "B": 0.03, "Sc": 0.19}, "threshold_shift_V": -0.277, "largest_force_left_eV_per_angstrom": 0.107, "dopants": {"B": {"effective_coordination_number": 2.98, "oxygen_bond_angstrom": 1.368, "share_of_its_oxygens_on_Si": 0.0, "share_of_its_oxygens_on_Hf": 0.92}, "Sc": {"effective_coordination_number": 4.14, "oxygen_bond_angstrom": 2.018, "share_of_its_oxygens_on_Si": 0.44, "share_of_its_oxygens_on_Hf": 0.56}}, "Si_O_Si_bridges": 42, "oxygens_on_one_Si": 12, "O_O_bonds": 0}, "structure_from_the_learned_potentials": {"cell_angstrom": [10.5, 10.5, 29.0], "elements": "O Si Si O Si Si O O O O O O O O Si Si O Si O O Si O Si O O O O O O O O O Si Si Si Si O Si O O O O O O O O O Si Si Si O O Si O Si Si Si O O Si O Si O O O O O O O O Si O O O O Hf O Hf Hf O O Hf O O Hf O O O O O O O O O Hf O O O O Hf Hf O Hf Hf Hf O O Hf O Hf O O Hf Hf Hf O Hf O Hf Hf O Hf O O O O O O O O O O O O Hf O O Hf O O Hf Hf O O B O O O O B Sc Sc O Sc Sc B B O O O O O O O", "tags": "00111101010010011110101010000111100000111001111110000100010111100000100121211221211121122222111212121221122221222221121211111112212111122221121211111111111111111111", "positions_angstrom": [[3.792, 8.636, 7.857], [7.759, 6.128, 6.124], [9.699, 1.108, 9.652], [8.66, 5.593, 13.956], [10.448, 8.759, 9.113], [0.365, 7.976, 11.954], [2.529, 9.743, 5.928], [3.932, 5.2, 10.005], [0.84, 8.974, 7.731], [9.622, 7.373, 9.108], [9.82, 1.981, 8.259], [0.315, 0.647, 6.239], [0.73, 8.738, 10.548], [5.934, 2.507, 5.833], [5.158, 8.145, 8.598], [8.297, 9.097, 13.564], [7.954, 3.657, 12.084], [3.17, 1.176, 9.239], [9.502, 8.474, 12.695], [5.305, 6.587, 8.216], [1.562, 2.354, 11.177], [7.894, 6.068, 7.735], [4.513, 5.279, 11.512], [7.062, 10.428, 5.787], [5.224, 2.01, 13.353], [6.581, 5.103, 5.675], [7.075, 1.338, 7.985], [5.059, 8.904, 5.55], [7.426, 7.683, 5.715], [5.192, 8.545, 10.149], [4.808, 9.661, 12.462], [5.984, 0.635, 10.59], [7.294, 4.312, 10.766], [0.003, 4.905, 6.262], [1.467, 10.311, 7.012], [2.9, 5.617, 6.057], [6.392, 8.9, 7.855], [5.436, 4.038, 6.141], [4.001, 3.885, 12.168], [3.923, 6.466, 12.388], [6.428, 3.06, 10.029], [0.161, 3.307, 6.109], [8.515, 2.015, 5.936], [6.143, 5.348, 11.257], [1.585, 8.42, 12.979], [0.567, 1.197, 10.595], [2.68, 2.519, 9.996], [5.539, 9.035, 13.783], [6.09, 1.663, 9.226], [7.073, 1.446, 6.367], [10.377, 5.223, 7.861], [4.625, 1.343, 8.565], [3.629, 8.592, 6.221], [8.513, 4.994, 9.929], [6.535, 8.962, 6.216], [9.963, 1.967, 6.639], [4.356, 5.309, 8.48], [2.54, 1.69, 12.428], [9.2, 5.596, 5.541], [3.72, 2.675, 13.167], [3.417, 10.486, 10.349], [4.841, 9.932, 10.89], [9.495, 10.064, 9.181], [1.372, 5.433, 5.589], [4.016, 4.548, 5.47], [2.956, 5.472, 7.682], [5.168, 4.098, 7.756], [2.117, 0.875, 8.086], [0.774, 3.568, 11.773], [3.246, 7.139, 5.649], [9.157, 5.873, 8.714], [8.496, 1.538, 10.6], [4.346, 7.43, 23.53], [9.763, 8.502, 17.861], [0.849, 10.244, 23.486], [6.102, 10.022, 19.371], [0.034, 1.456, 19.438], [0.848, 3.625, 21.996], [4.349, 8.876, 22.008], [6.89, 8.208, 13.454], [6.1, 5.04, 21.514], [4.151, 2.576, 18.126], [6.944, 6.628, 16.723], [4.504, 8.119, 14.635], [4.348, 3.624, 21.998], [2.598, 9.551, 17.761], [4.128, 3.886, 19.662], [6.1, 10.289, 21.524], [0.847, 4.99, 23.471], [7.846, 10.244, 23.485], [7.85, 4.991, 23.471], [2.598, 5.038, 21.515], [7.885, 9.092, 19.85], [0.939, 9.333, 19.739], [2.877, 10.392, 19.526], [7.846, 2.186, 23.526], [0.022, 3.066, 15.584], [7.846, 7.431, 23.529], [2.277, 1.724, 18.85], [6.097, 6.286, 23.1], [9.352, 1.495, 15.346], [4.346, 2.184, 23.529], [0.848, 8.878, 22.011], [1.725, 4.132, 15.618], [7.301, 1.702, 12.213], [2.599, 2.51, 21.713], [9.598, 7.763, 21.719], [7.848, 8.877, 22.009], [9.597, 10.29, 21.529], [5.863, 1.801, 15.374], [6.097, 7.763, 21.718], [2.597, 10.291, 21.526], [9.597, 6.285, 23.101], [9.596, 1.043, 23.11], [2.598, 6.286, 23.1], [6.095, 9.291, 17.495], [9.594, 10.163, 19.32], [0.848, 2.186, 23.525], [1.206, 7.963, 17.97], [6.097, 1.039, 23.107], [5.444, 3.524, 16.705], [2.481, 5.028, 19.113], [1.066, 3.61, 19.7], [4.372, 9.043, 19.9], [4.663, 1.008, 19.33], [1.57, 5.85, 17.049], [5.714, 10.263, 14.866], [9.597, 2.511, 21.715], [4.352, 10.242, 23.482], [3.1, 3.021, 14.602], [4.349, 4.99, 23.471], [9.282, 0.596, 17.316], [1.649, 6.788, 19.415], [2.783, 10.33, 14.921], [5.405, 5.493, 16.363], [9.599, 5.038, 21.513], [6.096, 2.511, 21.714], [7.846, 3.625, 21.996], [2.598, 7.764, 21.718], [4.479, 1.077, 16.656], [3.979, 9.542, 16.183], [2.598, 1.041, 23.108], [7.449, 1.779, 16.665], [0.848, 7.43, 23.53], [8.073, 1.166, 17.696], [7.722, 2.06, 14.241], [3.914, 6.163, 17.69], [0.245, 6.416, 11.692], [8.52, 9.274, 15.163], [7.452, 5.351, 14.163], [2.795, 6.929, 13.9], [7.831, 8.369, 16.86], [3.497, 5.658, 15.451], [1.662, 10.453, 13.432], [10.314, 4.937, 12.804], [1.071, 2.277, 19.297], [2.909, 6.39, 16.627], [1.268, 5.432, 14.127], [6.244, 5.074, 14.464], [7.844, 10.438, 12.784], [10.484, 0.597, 14.086], [7.651, 0.987, 18.96], [2.661, 3.694, 17.396], [2.593, 7.747, 16.234]]}, "structure_after_r2SCAN": {"cell_angstrom": [10.5, 10.5, 29.0], "elements": "O Si Si O Si Si O O O O O O O O Si Si O Si O O Si O Si O O O O O O O O O Si Si Si Si O Si O O O O O O O O O Si Si Si O O Si O Si Si Si O O Si O Si O O O O O O O O Si O O O O Hf O Hf Hf O O Hf O O Hf O O O O O O O O O Hf O O O O Hf Hf O Hf Hf Hf O O Hf O Hf O O Hf Hf Hf O Hf O Hf Hf O Hf O O O O O O O O O O O O Hf O O Hf O O Hf Hf O O B O O O O B Sc Sc O Sc Sc B B O O O O O O O", "tags": "00111101010010011110101010000111100000111001111110000100010111100000100121211221211121122222111212121221122221222221121211111112212111122221121211111111111111111111", "positions_angstrom": [[3.792, 8.636, 7.857], [7.759, 6.128, 6.124], [9.763, 1.1, 9.648], [8.838, 5.504, 13.889], [10.49, 8.734, 9.121], [0.573, 7.876, 11.878], [2.529, 9.743, 5.928], [3.94, 5.17, 10.001], [0.84, 8.974, 7.731], [9.623, 7.371, 9.123], [9.82, 1.981, 8.259], [0.315, 0.647, 6.239], [0.884, 8.666, 10.478], [5.934, 2.507, 5.833], [5.158, 8.145, 8.598], [8.471, 8.98, 13.395], [7.917, 3.633, 12.078], [3.179, 1.163, 9.237], [9.66, 8.319, 12.539], [5.305, 6.587, 8.216], [1.647, 2.281, 11.212], [7.894, 6.068, 7.735], [4.596, 5.243, 11.48], [7.062, 10.428, 5.787], [5.423, 1.9, 13.266], [6.581, 5.103, 5.675], [7.075, 1.338, 7.985], [5.059, 8.904, 5.55], [7.426, 7.683, 5.715], [5.213, 8.524, 10.145], [4.859, 9.616, 12.441], [6.021, 0.605, 10.56], [7.325, 4.28, 10.733], [0.003, 4.905, 6.262], [1.467, 10.311, 7.012], [2.9, 5.617, 6.057], [6.392, 8.9, 7.855], [5.436, 4.038, 6.141], [4.168, 3.819, 12.136], [4.036, 6.42, 12.371], [6.445, 3.056, 9.98], [0.161, 3.307, 6.109], [8.515, 2.015, 5.936], [6.203, 5.362, 11.166], [1.756, 8.328, 12.932], [0.634, 1.162, 10.588], [2.708, 2.511, 9.996], [5.73, 8.937, 13.662], [6.093, 1.657, 9.221], [7.073, 1.446, 6.367], [10.377, 5.223, 7.861], [4.625, 1.343, 8.565], [3.629, 8.592, 6.221], [8.56, 4.954, 9.914], [6.535, 8.962, 6.216], [9.963, 1.967, 6.639], [4.356, 5.309, 8.48], [2.71, 1.622, 12.396], [9.2, 5.596, 5.541], [3.925, 2.585, 13.11], [3.443, 10.467, 10.342], [4.876, 9.917, 10.873], [9.548, 10.044, 9.232], [1.372, 5.433, 5.589], [4.016, 4.548, 5.47], [2.956, 5.472, 7.682], [5.168, 4.098, 7.756], [2.117, 0.875, 8.086], [0.858, 3.44, 11.898], [3.246, 7.139, 5.649], [9.157, 5.873, 8.714], [8.556, 1.584, 10.553], [4.766, 7.206, 23.413], [10.128, 8.355, 17.724], [1.269, 10.021, 23.368], [6.495, 9.813, 19.266], [0.418, 1.27, 19.301], [1.268, 3.401, 21.878], [4.769, 8.652, 21.891], [7.05, 8.137, 13.198], [6.52, 4.816, 21.396], [4.5, 2.4, 18.053], [7.231, 6.462, 16.564], [4.778, 7.992, 14.57], [4.767, 3.4, 21.88], [2.987, 9.316, 17.694], [4.54, 3.709, 19.562], [6.52, 10.066, 21.406], [1.267, 4.766, 23.353], [8.266, 10.02, 23.367], [8.27, 4.767, 23.353], [3.018, 4.815, 21.397], [8.28, 8.885, 19.72], [1.327, 9.143, 19.622], [3.286, 10.187, 19.431], [8.265, 1.962, 23.409], [0.303, 2.948, 15.49], [8.265, 7.207, 23.411], [2.676, 1.521, 18.757], [6.517, 6.062, 22.983], [9.632, 1.385, 15.244], [4.766, 1.96, 23.411], [1.268, 8.654, 21.893], [2.007, 4.001, 15.605], [7.429, 1.637, 12.196], [3.019, 2.286, 21.596], [10.018, 7.54, 21.601], [8.268, 8.654, 21.892], [10.017, 10.066, 21.411], [6.145, 1.675, 15.303], [6.517, 7.539, 21.6], [3.017, 10.067, 21.408], [10.017, 6.061, 22.983], [10.016, 0.819, 22.992], [3.017, 6.062, 22.983], [6.458, 9.134, 17.364], [9.982, 9.976, 19.205], [1.268, 1.963, 23.408], [1.545, 7.766, 17.899], [6.517, 0.815, 22.99], [5.778, 3.362, 16.613], [2.864, 4.864, 19.07], [1.468, 3.407, 19.602], [4.778, 8.832, 19.78], [5.061, 0.803, 19.208], [1.886, 5.676, 16.988], [5.983, 10.152, 14.733], [10.017, 2.287, 21.597], [4.772, 10.018, 23.365], [3.358, 2.891, 14.567], [4.769, 4.766, 23.353], [9.658, 0.442, 17.162], [1.942, 6.581, 19.359], [3.028, 10.167, 14.892], [5.684, 5.334, 16.282], [10.018, 4.815, 21.395], [6.516, 2.287, 21.597], [8.266, 3.402, 21.878], [3.018, 7.541, 21.601], [4.777, 0.92, 16.558], [4.295, 9.4, 16.107], [3.018, 0.817, 22.991], [7.732, 1.508, 16.558], [1.268, 7.207, 23.412], [8.433, 0.949, 17.575], [7.983, 1.984, 14.158], [4.215, 6.046, 17.605], [0.531, 6.307, 11.634], [8.715, 9.066, 14.997], [7.633, 5.184, 14.022], [2.973, 6.87, 13.932], [8.163, 8.184, 16.732], [3.783, 5.498, 15.375], [1.932, 10.327, 13.391], [10.56, 4.931, 12.865], [1.465, 2.08, 19.184], [3.206, 6.223, 16.539], [1.499, 5.366, 14.164], [6.43, 4.914, 14.343], [8.069, 10.365, 12.667], [10.722, 0.451, 13.987], [8.056, 0.778, 18.853], [3.008, 3.531, 17.335], [2.852, 7.568, 16.116]]}, "run_times": ["melt and quench of 2 cells with the learned potential PET-MAD, 64 runs (164 atoms): 2,344 to 6,112 s each on 4 vCPUs (AMD EPYC, Intel Xeon).", "r²SCAN relaxation, 128 runs (164 atoms): 100 to 1,274 s each on 16 vCPUs (AMD EPYC, Intel Xeon).", "HSE06 single point, 4 runs (164 atoms): 484 to 896 s each on 16 vCPUs (AMD EPYC, Intel Xeon)."]}